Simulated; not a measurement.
{"formula": "Ba2IrGa", "space_group": "R3m", "property": "electric field gradients and quadrupole couplings", "method": {"name": "r²SCAN+rVV10", "program": "dft", "known_error": "These runs use the DFT code's usual PAW data, as the ground state did."}, "notes": ["The gradients are for atoms at rest. Vzz is the tensor's principal value of largest size. A coupling is the size of eQVzz/h, for the isotope's tabulated quadrupole moment Q (Stone, IAEA, INDC(NDS)-0833, 2021). A site's number counts its element's sites in the structure's order.", "Spin–orbit coupling is left out, which can move the gradients at and beside Ir. In our tests it moved some heavy elements' by next to nothing, and Bi's in Bi₂Se₃ by over half."], "caution": "Some of these results are doubtful; see the notes after them.", "values": {"sites": {"Ba1": {"Vzz_1e21_V_per_m2": -6.96, "asymmetry": 0.0, "isotope": "137Ba", "quadrupole_coupling_size_MHz": 39.7, "highest_NQR_line_MHz": 19.9}, "Ba2": {"Vzz_1e21_V_per_m2": -6.24, "asymmetry": 0.0, "isotope": "137Ba", "quadrupole_coupling_size_MHz": 35.6, "highest_NQR_line_MHz": 17.8}, "Ir": {"Vzz_1e21_V_per_m2": 21.8, "asymmetry": 0.0, "Vzz_axis": "along c", "isotope": "191Ir", "quadrupole_coupling_size_MHz": 430, "highest_NQR_line_MHz": 215}, "Ga": {"Vzz_1e21_V_per_m2": 11.2, "asymmetry": 0.0, "isotope": "69Ga", "quadrupole_coupling_size_MHz": 46.4, "highest_NQR_line_MHz": 23.2}}}, "structure": {"cell": {"a": 4.382, "c": 26.139}, "sites": [["Ba", "3a", 0, 0, 0], ["Ba", "3a", 0, 0, 0.1659], ["Ir", "3a", 0, 0, 0.4161], ["Ga", "3a", 0, 0, 0.7497]], "relaxed_in": "r²SCAN+rVV10", "starting_structure": "a calculated one from the Open Quantum Materials Database"}, "ground_state": {"method": "r²SCAN+rVV10", "program": "dft", "energy_above_hull_meV_per_atom": 0, "magnetic_order": "ferromagnetic", "kind_of_order_is_decided_in_this_method": false}, "notes_on_the_results": {"notes": ["By Löwdin's projections in the DFT code, Ir's d orbitals hold 8.19 electrons, and dxy + dx²−y² − (dxz + dyz)/2 − dz² is −0.10, with z along the axis of Vzz. These counts move charge from anions to cations, so they compare only between sites with like neighbours, and to about 0.03 electron. A positive imbalance makes Vzz more positive, but uneven p orbitals, which aren't counted, often outweigh it.", "The gradient at Ir is less sure than the known error says.", "At Ba1, Ba2 and Ga, a coarser mesh of k-points may change the gradient by up to a quarter, or by 0.04 × 10²¹ V/m² where it is small.", "The remaining notes are on the crystal's structure and ground state.", "The magnetic order is undecided, since no order with opposed spins was tried. DFT often gives a metal weak moments that the real one lacks, so this one's may not be real.", "We don't give the band gap with spin–orbit coupling, which is in doubt."]}, "run_times": {"this_property": ["r²SCAN+rVV10 single point with electric field gradients (4 atoms, 8,000 k-points, spin-polarised): 2.8 min on 16 vCPUs (Intel Xeon).", "r²SCAN+rVV10 single point with electric field gradients on a coarser k-mesh as a check (4 atoms, 3,200 k-points, spin-polarised): 5.9 min on 4 vCPUs (Intel Xeon).", "r²SCAN+rVV10 single point (4 atoms, 1,728 k-points, spin-polarised): 69 s on 16 vCPUs (AMD EPYC).", "Together these used 87 vCPU-minutes."]}}